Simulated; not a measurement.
{"title": "On fluorinated monoclinic HfO₂(-111), with 18.3 F per nm², one Hf atom takes 2 Br in exchange for the surface's halide", "sort": "ligand exchange", "process": "A model of a step in thermal atomic layer etching. Materials and reagents are varied systematically, so this pair needn't be a known or workable etch.", "surface": "fluorinated monoclinic HfO₂(-111), with 18.3 F per nm². The reacting atom is one of the top Hf atoms, chosen for its bonds to F. As prepared it has 5 F and 3 O as neighbours, of which 1 F is terminal. But the starting surface here is a rebuilt form that a search found, 1.19 eV below the prepared one in r²SCAN+rVV10, in which the Hf atom has already come out onto the surface, 6.3 Å from its site, and has 6 F as neighbours. An O and an F have also traded sites 8 Å from that atom, which gives 0.2 eV of that gain.", "notation": "Each energy is that of its equation's right side less the left, so it's negative where energy is released. What isn't in square brackets is a gas.", "series": [{"series": "On fluorides and fluorinated surfaces, a metal atom takes 2 Br in exchange for the surface's halide", "what_changes": "the surface", "here": "fluorinated monoclinic HfO₂(-111), with 18.3 F per nm²"}, {"series": "On surfaces of HfO₂ that end in a halide, a metal atom takes 2 Br in exchange for the surface's halide", "what_changes": "the face or the site", "here": "fluorinated monoclinic HfO₂(-111), with 18.3 F per nm²"}, {"series": "On fluorinated monoclinic HfO₂(-111), with 18.3 F per nm², one Hf atom takes 2 of an anionic ligand in exchange for the surface's halide", "what_changes": "the ligand", "here": "Br"}, {"series": "On fluorinated monoclinic HfO₂(-111), with 18.3 F per nm², one Hf atom takes one Br after another", "what_changes": "their number", "here": 2}], "method": {"slab": "The slab was cut from the bulk crystal, with 3 trilayers, of which the lowest is held. Some of the top layer's O were each exchanged for two F, at places that were sought with the learned potential PET-MAD and ranked in r²SCAN+rVV10. That layer is an oxyfluoride, with about a quarter of the F below the surface. Its back has the same ending, which is held too. For this record DFT relaxed all but the 48 held atoms of the slab's 132 (Hf₃₆O₄₈F₄₈), in a periodic cell of 11.87 by 12.09 Å at 114° (1.31 nm²) that is 30 Å high.", "dft": "Plane-wave PAW DFT in our DFT code, with a cutoff of 570 eV (around which the plane waves fade out), the Γ point alone, Gaussian smearing of 0.02 eV and a dipole correction. Each gas is one molecule in a box, at the same cutoff. Structures were converged on r²SCAN+rVV10's own forces, to 0.03 eV/Å unless a doubt says otherwise, by our optimiser, in which a learned potential only chooses the next point. Each energy is then a single point with a search for lower electronic states, magnetic ones included. The values in HSE06-D3(BJ), rev-vdW-DF2, RPBE and ωB97M-V are such single points on r²SCAN+rVV10's structures, and not those methods' own minima or saddles. RPBE has no dispersion term, so can put a state that dispersion binds, as it does a large adsorbed molecule, far too high.", "search": "Each changed surface was searched with the potential PET-MAD-S 1.6, learned from r²SCAN without spin, with D3(BJ) added, in 528 to 816 relaxations from random starts, short hot dynamics, ligands placed anew and hops of anions. Only forms in which every ligand is whole and bonded to the reacting atom, and no other metal atom has moved by over 1.6 Å, were counted. Those counts include a deeper search, from new starts and with more moves of anions, for the starting surface, the surface with 1 Br on its Hf atom and 1 F fewer, the surface with 2 Br on its Hf atom and 2 F fewer and the surface without its Hf atom and 4 F. The prepared surface stays the start unless DFT puts another form over 0.1 eV lower. A further search began from a form of the state before that DFT had relaxed. More starts were then made from these states' forms and their relatives' (with other ligands, or more or fewer, on this slab or a like one), and most were first relaxed and ranked with a second learned potential. Such a start led DFT to the given form of [the starting surface] and [the surface without its Hf atom and 4 F]. This record's counts and times leave out that ranking, and the starts that weren't kept. Molecules' shapes and spins were searched with the learned potential OrbMol-v2. DFT relaxed the lowest one or few of each, and its own lowest is given. A lower form may exist."}, "known_errors": ["This sort missed our check against the temperatures at which chlorosilanes and TiCl₄ begin to etch fluoride powders, which tests only an order. Over 17 cases, the energy of an atom's whole removal from one flat face in r²SCAN+rVV10 put 28 of 38 like pairs (74%) in the measured order, where the mark was 75% and chance gives 50%. Those cases rest on seven slabs, and no other ligand or sort of surface was tested.", "A search with twice the effort and another seed led DFT to a form of one of the changed surfaces over 0.1 eV lower in 11 of 46 repeated cases (by up to 1.33 eV). Those repeats were made without any deeper search. On halides, slabs with 1.5 to 2.1 times the atoms changed 12 cases' energies by 0.076 eV on average (2.1% of their mean size), and by at most 0.22. VASP, on the same structures and where it found the same total moments, changed 26 cases' energies by 0.035 eV on average (1.3% of their mean size), and by at most 0.18. A finer k-mesh changed 24 cases' energies by 0.007 eV on average (0.2% of their mean size), and by at most 0.08.", "With two or more ligands on the atom, one search alone can miss a far lower form. ", "Molecules and crystals passed our check of the changes between like cases, against measured or tabulated enthalpies, which include the vibrations that these energies lack. r²SCAN+rVV10's mean errors, with their shares of the enthalpies' mean size, were 0.17 eV (5%) for 19 sublimations of halides, 0.10 eV (9%) for 13 gaseous dimers and adducts, 0.31 eV (33%) for 9 gas reactions that each exchange two to four F for Cl (half of it from InF₃ alone) and 0.33 eV (35%) for 4 reactions that form gaseous acetylacetonates. In the first two groups its values mostly lie above the enthalpies. On r²SCAN+rVV10's structures the four shares were 4, 8, 50 and 52% in HSE06-D3(BJ); 11, 10, 39 and 46% in rev-vdW-DF2; 43, 42, 41 and 53% in RPBE; 4, 5, 35 and 24% in ωB97M-V.", "Energies are electronic ones, extrapolated to no smearing, with no zero-point, thermal or entropy terms and no spin–orbit coupling. They hold for this slab and coverage, and the slab's size wasn't varied for this case.", "These are differences between minima. No barrier was calculated, nor any decomposition of the ligands, and each gas is the one written molecule, though some would condense or form larger ones."], "values": [{"quantity": "energy to take up the last ligand from its acid", "definition": "[the surface with 1 Br on its Hf atom and 1 F fewer] + HBr → [the surface with 2 Br on its Hf atom and 2 F fewer] + HF", "eV": {"r²SCAN+rVV10": 0.26, "HSE06-D3(BJ)": 0.12, "rev-vdW-DF2": 0.29, "RPBE": 0.4, "ωB97M-V": 0.25}, "agreement": "The 4 methods with dispersion agree on the sign, and span 0.17 eV, or 65% of r²SCAN+rVV10's value. RPBE, without dispersion, has the same sign as r²SCAN+rVV10."}, {"quantity": "energy for the atom to leave with its ligands", "definition": "[the surface with 2 Br on its Hf atom and 2 F fewer] → [the surface without its Hf atom and 4 F] + HfF₂Br₂", "eV": {"r²SCAN+rVV10": 2.65, "HSE06-D3(BJ)": 2.59, "rev-vdW-DF2": 2.07, "RPBE": 0.73, "ωB97M-V": 2.78}, "agreement": "The 4 methods with dispersion agree on the sign, and span 0.71 eV, or 27% of r²SCAN+rVV10's value. RPBE, without dispersion, has the same sign as r²SCAN+rVV10."}, {"quantity": "energy for the atom to leave as its plain halide", "definition": "[the starting surface] → [the surface without its Hf atom and 4 F] + HfF₄", "eV": {"r²SCAN+rVV10": 2.78, "HSE06-D3(BJ)": 2.59, "rev-vdW-DF2": 2.19, "RPBE": 1.03, "ωB97M-V": 2.87}, "agreement": "The 4 methods with dispersion agree on the sign, and span 0.68 eV, or 24% of r²SCAN+rVV10's value. RPBE, without dispersion, has the same sign as r²SCAN+rVV10."}, {"quantity": "energy of the whole removal from this site", "definition": "[the starting surface] + 2 HBr → [the surface without its Hf atom and 4 F] + HfF₂Br₂ + 2 HF", "eV": {"r²SCAN+rVV10": 3.14, "HSE06-D3(BJ)": 2.8, "rev-vdW-DF2": 2.63, "RPBE": 1.47, "ωB97M-V": 3.23}, "agreement": "The 4 methods with dispersion agree on the sign, and span 0.60 eV, or 19% of r²SCAN+rVV10's value. RPBE, without dispersion, has the same sign as r²SCAN+rVV10."}, {"quantity": "energy to take up the last ligand from another reagent", "definition": "[the surface with 1 Br on its Hf atom and 1 F fewer] + SiBr₄ → [the surface with 2 Br on its Hf atom and 2 F fewer] + SiFBr₃", "eV": {"r²SCAN+rVV10": -0.28, "HSE06-D3(BJ)": -0.29, "rev-vdW-DF2": -0.19, "RPBE": -0.06, "ωB97M-V": -0.29}, "agreement": "The 4 methods with dispersion agree on the sign, and span 0.10 eV, or 36% of r²SCAN+rVV10's value. RPBE, without dispersion, has the same sign as r²SCAN+rVV10."}, {"quantity": "energy of the whole removal from this site by that reagent", "definition": "[the starting surface] + 2 SiBr₄ → [the surface without its Hf atom and 4 F] + HfF₂Br₂ + 2 SiFBr₃", "eV": {"r²SCAN+rVV10": 2.04, "HSE06-D3(BJ)": 2.0, "rev-vdW-DF2": 1.67, "RPBE": 0.56, "ωB97M-V": 2.16}, "agreement": "The 4 methods with dispersion agree on the sign, and span 0.49 eV, or 24% of r²SCAN+rVV10's value. RPBE, without dispersion, has the same sign as r²SCAN+rVV10."}], "states": {"about": "All of these are r²SCAN+rVV10's, unless a key names another method. An atom's number is its place in the cell, and a bonded neighbour is any atom within about 1.3 times the sum of the covalent radii. A slab's gap and edges are those of the whole thin slab at its k-points, surface states and underside included, so they aren't the material's own. Where a molecule has no bound empty level, its LUMO is a state of its box. The dipole is the whole cell's, and is positive where its positive end is on top. Numbers differ from state to state. Positions are those of the reacting atom, its ligands and their bonded neighbours, or of the atoms around a vacancy, with the vacuum along +z.", "each": [{"state": "the starting surface", "formula": "Hf₃₆O₄₈F₄₈", "other_starts_relaxed_by_dft_lie_higher_by_eV": [0.22, 0.35, 0.62, 0.67, 0.68, 0.76, 0.77, 0.9, 1.19], "bonded_neighbours_Å": {"Hf112": "F127 1.88, F131 1.89, F95 1.89, F125 2.19, F130 2.20, F128 2.22"}, "bonds_that_tie_it_to_the_surface_Å": {"Hf112": [2.19, 2.2, 2.22]}, "bader_charges_e": {"Hf112": 2.85}, "gap_eV": {"r²SCAN+rVV10": 5.09, "HSE06-D3(BJ)": 6.27}, "band_edges_from_the_vacuum_eV": {"r²SCAN+rVV10": {"highest_filled": -9.91, "lowest_empty": -4.83}, "HSE06-D3(BJ)": {"highest_filled": -10.78, "lowest_empty": -4.51}}, "dipole_e_Å": -0.24, "positions_Å": "F95 0.26 -3.77 18.75; Hf112 -0.50 -2.18 18.07; F125 -1.22 -0.74 16.59; F127 -1.98 -1.86 19.19; F128 0.85 -2.43 16.33; F130 -1.84 -3.41 16.84; F131 0.70 -0.86 18.68"}, {"state": "the surface with 1 Br on its Hf atom and 1 F fewer", "formula": "Hf₃₆O₄₈BrF₄₇", "other_starts_relaxed_by_dft_lie_higher_by_eV": [0.22, 0.38, 0.38, 0.38, 1.43, 1.64, 1.67, 1.67], "bonded_neighbours_Å": {"Hf112": "F121 1.88, F101 1.88, F129 2.19, F116 2.19, F120 2.21, Br132 2.49"}, "bonds_that_tie_it_to_the_surface_Å": {"Hf112": [2.19, 2.19, 2.21]}, "ligands'_bonds_to_metal_atoms_Å": ["Br: Br132–Hf112 2.49"], "rise_from_its_starting_place_Å": 0.0, "bader_charges_e": {"Hf112": 2.74, "Br132": -0.6}, "gap_eV": {"r²SCAN+rVV10": 3.37, "HSE06-D3(BJ)": 4.26}, "dipole_e_Å": -0.26}, {"state": "the surface with 2 Br on its Hf atom and 2 F fewer", "formula": "Hf₃₆O₄₈Br₂F₄₆", "other_starts_relaxed_by_dft_lie_higher_by_eV": [0.28, 0.35, 0.35, 0.4, 1.7, 1.84, 1.88, 2.0], "bonded_neighbours_Å": {"Hf111": "F120 1.87, F115 2.18, F128 2.20, F119 2.21, Br132 2.48, Br131 2.48"}, "bonds_that_tie_it_to_the_surface_Å": {"Hf111": [2.18, 2.2, 2.21]}, "ligands'_bonds_to_metal_atoms_Å": ["Br: Br131–Hf111 2.48", "Br: Br132–Hf111 2.48"], "rise_from_its_starting_place_Å": 0.02, "bader_charges_e": {"Hf111": 2.62, "Br131": -0.59, "Br132": -0.57, "sum over the ligands": -1.16}, "gap_eV": {"r²SCAN+rVV10": 3.05, "HSE06-D3(BJ)": 3.89}, "band_edges_from_the_vacuum_eV": {"r²SCAN+rVV10": {"highest_filled": -7.89, "lowest_empty": -4.85}, "HSE06-D3(BJ)": {"highest_filled": -8.42, "lowest_empty": -4.53}}, "dipole_e_Å": -0.26, "positions_Å": "Hf111 -0.50 -2.17 18.09; F115 -1.23 -0.75 16.59; F119 0.83 -2.40 16.34; F120 -2.06 -1.90 19.09; F128 -1.82 -3.39 16.83; Br131 0.48 -4.22 19.07; Br132 0.93 -0.39 19.05"}, {"state": "HBr", "formula": "HBr", "bonded_neighbours_Å": {"H1": "Br2 1.42"}, "bader_charges_e": {"H1": 0.13, "Br2": -0.13}}, {"state": "HF", "formula": "HF", "bonded_neighbours_Å": {"H1": "F2 0.92"}, "bader_charges_e": {"H1": 0.72, "F2": -0.72}}, {"state": "the surface without its Hf atom and 4 F", "formula": "Hf₃₅O₄₈F₄₄", "other_starts_relaxed_by_dft_lie_higher_by_eV": [0.29, 0.32, 0.35, 0.35, 0.69, 0.93, 1.0, 1.0, 1.02, 1.18], "bonded_neighbours_Å": {"F124": "Hf105 1.89", "F126": "Hf111 1.89", "F121": "Hf103 1.89", "Hf105": "F124 1.89, F100 2.22, O93 2.11, O110 2.14, O88 2.18, O86 2.21, O80 2.23", "F123": "Hf106 1.90", "Hf112": "F127 1.87, F116 2.10, F99 2.22, F113 2.43, O85 2.05, O110 2.12, O88 2.14", "Hf106": "F123 1.90, F119 2.18, O89 2.10, O108 2.12, O85 2.14, O91 2.23, O79 2.27"}, "gap_eV": {"r²SCAN+rVV10": 5.04, "HSE06-D3(BJ)": 6.23}, "dipole_e_Å": -0.01, "positions_Å": "Hf105 -3.50 9.35 14.50; Hf106 2.61 13.06 14.53; Hf112 -0.61 10.79 15.18; F121 -6.46 10.78 16.63; F123 2.82 12.85 16.41; F124 -3.72 9.42 16.38; F126 -7.11 7.24 16.94"}, {"state": "HfF₂Br₂", "formula": "HfBr₂F₂", "bonded_neighbours_Å": {"Hf1": "F2 1.87, F3 1.87, Br5 2.46, Br4 2.46"}, "bader_charges_e": {"Hf1": 2.52, "F2": -0.68, "F3": -0.68, "Br4": -0.58, "Br5": -0.58}, "homo_lumo_gap_eV": {"r²SCAN+rVV10": 5.67, "HSE06-D3(BJ)": 6.49}, "positions_Å": "Hf1 7.54 7.58 7.43; F2 6.22 6.83 6.33; F3 7.20 9.42 7.55; Br4 7.40 6.57 9.67; Br5 9.75 7.23 6.41"}, {"state": "HfF₄", "formula": "HfF₄", "bonded_neighbours_Å": {"Hf1": "F5 1.89, F2 1.89, F4 1.89, F3 1.89"}, "bader_charges_e": {"Hf1": 2.78, "F5": -0.69}}, {"state": "SiBr₄", "formula": "SiBr₄", "bonded_neighbours_Å": {"Si1": "Br4 2.19, Br3 2.19, Br5 2.19, Br2 2.19"}, "bader_charges_e": {"Si1": 2.72, "Br5": -0.68}}, {"state": "SiFBr₃", "formula": "SiBr₃F", "bonded_neighbours_Å": {"Si1": "F2 1.58, Br3 2.18, Br4 2.18, Br5 2.18"}, "bader_charges_e": {"Si1": 2.94, "F2": -0.86, "Br5": -0.69}}]}, "run_times": ["r²SCAN+rVV10 relaxation in our DFT code, with the learned potential PET-MAD choosing the steps, 44 runs (127 to 132 atoms): 49 to 327 s each on 16 vCPUs (AMD EPYC, AMD EPYC 9755, Intel Xeon).", "r²SCAN+rVV10 single point in our DFT code, with a search for lower electronic states, 44 runs (127 to 132 atoms): 107 to 567 s each on 16 vCPUs (AMD EPYC, AMD EPYC 9755, Intel Xeon).", "search for low forms with the learned potential PET-MAD and D3(BJ), 12 runs (127 to 132 atoms): 645 to 7,821 s each on 16 vCPUs (AMD EPYC, Intel Xeon).", "search for low forms with the learned potential PET-MAD and D3(BJ), 2 runs (132 atoms): 2,645 to 3,143 s each on 32 vCPUs (AMD EPYC).", "rev-vdW-DF2 single point in our DFT code, with a search for lower electronic states, 5 runs (127 to 132 atoms): 71 to 145 s each on 16 vCPUs (AMD EPYC, AMD EPYC 9755, Intel Xeon).", "RPBE single point in our DFT code, with a search for lower electronic states, 5 runs (127 to 132 atoms): 51 to 153 s each on 16 vCPUs (AMD EPYC, AMD EPYC 9755, Intel Xeon).", "HSE06-D3(BJ) single point in our DFT code, with a search for lower electronic states, 3 runs (127 to 132 atoms): 23 to 25 s each on one H100.", "ωB97M-V single point in our DFT code, with a search for lower electronic states, 3 runs (127 to 132 atoms): 56 to 64 s each on one H100.", "HSE06-D3(BJ) single point in our DFT code, with a search for lower electronic states, 2 runs (132 atoms): 587 to 1,168 s each on 16 vCPUs (AMD EPYC, Intel Xeon).", "ωB97M-V single point in our DFT code, with a search for lower electronic states, 2 runs (132 atoms): 1,763 to 2,605 s each on 16 vCPUs (AMD EPYC).", "search for a molecule's low forms with the learned potential OrbMol-v2, 6 runs (2 to 5 atoms): 9 to 16 s each on 8 vCPUs (AMD EPYC, Intel Xeon).", "r²SCAN+rVV10 relaxation of a molecule in our DFT code, with the learned potential OrbMol-v2 choosing the steps, 6 runs (2 to 5 atoms): 12 to 38 s each on 16 vCPUs (AMD EPYC, Intel Xeon).", "r²SCAN+rVV10 single point of a molecule in our DFT code, with a search for lower electronic states, 6 runs (2 to 5 atoms): 32 to 57 s each on 8 vCPUs (AMD EPYC).", "rev-vdW-DF2 single point of a molecule in our DFT code, with a search for lower electronic states, 6 runs (2 to 5 atoms): 18 to 74 s each on 8 vCPUs (AMD EPYC, Intel Xeon).", "RPBE single point of a molecule in our DFT code, with a search for lower electronic states, 6 runs (2 to 5 atoms): 9 to 40 s each on 8 vCPUs (AMD EPYC, Intel Xeon).", "HSE06-D3(BJ) single point of a molecule in our DFT code, with a search for lower electronic states, 2 runs (2 atoms): 19 to 21 s each on 8 vCPUs (AMD EPYC).", "ωB97M-V single point of a molecule in our DFT code, with a search for lower electronic states, 2 runs (2 atoms): 59 to 66 s each on 8 vCPUs (AMD EPYC).", "HSE06-D3(BJ) single point of a molecule in our DFT code, with a search for lower electronic states (5 atoms): 83 s on 16 vCPUs (Intel Xeon).", "ωB97M-V single point of a molecule in our DFT code, with a search for lower electronic states (5 atoms): 133 s on 16 vCPUs (AMD EPYC 9755).", "HSE06-D3(BJ) single point of a molecule in our DFT code, with a search for lower electronic states, 3 runs (5 atoms): 11 s each on one H200.", "ωB97M-V single point of a molecule in our DFT code, with a search for lower electronic states, 2 runs (5 atoms): 17 s each on one H100.", "ωB97M-V single point of a molecule in our DFT code, with a search for lower electronic states (5 atoms): 17 s on one H200."]}